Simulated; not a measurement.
{"formula": "ZrCo4Ag", "space_group": "F-43m", "property": "magnetic moments under pressure", "method": {"name": "r²SCAN, from cells of slightly less and more volume with the shape and atoms relaxed, at 0 K", "program": "dft", "known_error": "In our tests of r²SCAN on three strongly magnetic metals, the net moment's fall with pressure was within 12% of the measured one in two of them, but three times too small in YFe₂, and in 29 crystals whose d ln m/d ln V was 1 or more, another meta-GGA found no magnetic order in half, and typically differed by a factor of two in the rest."}, "notes": ["The remaining notes are on the crystal's structure and ground state.", "r²SCAN puts the magnetic metals Cr, Fe and Co too low in energy beside many of their compounds, so one that has been made can seem unstable, most of all where that element is among its competing phases.", "r²SCAN can give a metal moments that are too large, or that the real one lacks, and can choose the wrong order."], "caution": "Some of these results are doubtful; see the notes after them.", "structure": {"cell": {"a": 6.858}, "sites": [["Zr", "4a", 0, 0, 0], ["Co", "16e", 0.6257, 0.6257, 0.6257], ["Ag", "4c", 0.25, 0.25, 0.25]], "relaxed_in": "r²SCAN", "starting_structure": "a calculated one from the Alexandria database"}, "values": {"log_moment_slope_with_log_volume": 1.02, "hydrostatic_bulk_modulus_GPa": 166}, "ground_state": {"method": "r²SCAN", "program": "dft", "energy_above_hull_meV_per_atom": 80, "magnetic_order": "ferromagnetic"}, "notes_on_the_results": {"notes": ["With 2% less and more volume (steps of 0.02 in ln V), and the shape and atoms relaxed, in the same magnetic order, the pressure changes by +3.45 and −3.18 GPa, which is a bulk modulus of 166 GPa.", "The integral of the spin density's size, which is 1.41 μB per atom, changes by −2.12% when squeezed and by +1.96% when stretched, so d ln m/d ln V is 1.02. The net moment changes by −0.124 and +0.104 μB per formula unit.", "Its elastic constants didn't settle whether the structure is mechanically stable, and these results are for it with its symmetry kept."]}, "run_times": {"this_property": ["r²SCAN relaxation in a fixed cell, 3 runs (6 atoms, 10×10×10 k-mesh, spin-polarised): from 10 s (1 step) to 18 s (3 steps) on 16 vCPUs (Intel Xeon), summing to 45 s."]}}